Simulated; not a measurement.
{"formula": "Li5BrCl4", "space_group": "C2/m", "property": "Bader charges", "method": {"name": "r²SCAN, with Bader's analysis of the density", "program": "our DFT code", "known_error": "In our tests on over 100 crystals, our DFT code's and VASP's mean charges of an element differed by 0.01 e in the median, and by about 0.3 e at most, in perchlorates, where our DFT code's match a calculation with all the electrons."}, "notes": ["A Bader charge is not an oxidation state: in a salt it's usually smaller, and in an alloy it also counts how the atoms share the space.", "Our own script averages the atoms' charges, and gives any maximum of the density on a bond between two like atoms of a non-metal or metalloid to those atoms.", "The remaining notes are on the crystal's structure and ground state.", "The gap of a halide in r²SCAN is typically 25 to 35% too narrow, by our tests."], "structure": {"cell": {"a": 12.173, "b": 3.671, "c": 8.998, "beta": 119.49}, "sites": [["Li", "2a", 0, 0, 0], ["Li", "4i", 0.2046, 0, 0.8088], ["Li", "4i", 0.3956, 0, 0.6082], ["Br", "2c", 0, 0, 0.5], ["Cl", "4i", 0.1978, 0, 0.2966], ["Cl", "4i", 0.3987, 0, 0.0955]], "relaxed_in": "r²SCAN", "starting_structure": "a calculated one from the Alexandria database"}, "values": {"mean_charges_e": {"Li": 0.91, "Br": -0.89, "Cl": -0.92}, "mean_basin_volumes_Å3": {"Li": 3.7, "Br": 34.5, "Cl": 30.5}}, "ground_state": {"method": "r²SCAN", "program": "our DFT code", "energy_above_hull_meV_per_atom": 8, "magnetic_order": "none"}, "run_times": {"this_property": ["Our DFT code, r²SCAN single point with Bader charges (10 atoms, 240 k-points): 23 s on 4 vCPUs (Intel Xeon)."]}}